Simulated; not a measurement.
{"formula": "Mn2Cm2O7", "space_group": "Fd-3m", "property": "Bader charges", "method": {"name": "r²SCAN+U (U = 1.7 eV on Mn), with Bader's analysis of the density", "program": "our DFT code", "known_error": "In our tests on over 100 crystals, our DFT code's and VASP's mean charges of an element differed by 0.01 e in the median, and by about 0.3 e at most, in perchlorates, where our DFT code's match a calculation with all the electrons."}, "notes": ["Sites are numbered by element in the order of the structure's list, and are given only where an element's atoms differ by 0.05 e or more.", "A Bader charge is not an oxidation state: in a salt it's usually smaller, and in an alloy it also counts how the atoms share the space.", "Our own script averages the atoms' charges, and gives any maximum of the density on a bond between two like atoms of a non-metal or metalloid to those atoms.", "Electrons between the atoms, as in an electride, count as an atom's unless the density has a maximum there.", "The values leave out spin–orbit coupling.", "The remaining notes are on the crystal's structure and ground state.", "Nearly all the compounds of Cm from which the hull is built are copies of like elements' compounds, so a missing competing phase is likelier than usual.", "r²SCAN+U can choose the wrong magnetic order, or give one to a crystal that really has none."], "caution": "The crystal's structure or ground state is in some doubt; see the notes after the results.", "values": {"mean_charges_e": {"Mn": 2.01, "Cm": 2.15, "O": -1.19}, "charges_of_unlike_sites_e": {"O1": -1.31, "O2": -1.17}, "mean_basin_volumes_Å3": {"Mn": 7.1, "Cm": 15.9, "O": 12.0}}, "structure": {"origin_choice": 2, "cell": {"a": 10.128}, "sites": [["Mn", "16c", 0, 0, 0], ["Cm", "16d", 0.5, 0.5, 0.5], ["O", "8b", 0.375, 0.375, 0.375], ["O", "48f", 0.3259, 0.125, 0.125]], "relaxed_in": "r²SCAN+U (U = 1.7 eV on Mn)", "starting_structure": "a guess, made by putting other elements into another crystal's structure, with its cell estimated from like compounds, by learned potentials and a fit to DFT's volumes"}, "ground_state": {"method": "r²SCAN+U", "program": "our DFT code", "energy_above_hull_meV_per_atom": 19, "magnetic_order": "ferromagnetic", "kind_of_order_is_decided_in_this_method": false}, "notes_on_the_results": {"notes": ["The remaining notes are on the crystal's structure and ground state.", "The magnetic order is undecided, since the lowest states are too close to rank with confidence.", "The Mn ions lie on a symmetry axis and, by a rough count from the net moment, may have their d level partly filled, and no run started from a Jahn–Teller distortion that alternates from ion to ion. So r²SCAN+U could have missed a gap that needs such a distortion, or an order of the orbitals or charges.", "The crystal comes out as a metal with its U, which suits insulators: a U favours moments, and an order of charges or orbitals that would open a gap can be missed.", "Spin–orbit coupling takes the ground state's density of states at the Fermi level from 0.02 to 0.05 per eV per atom."]}, "run_times": {"this_property": ["Our DFT code, r²SCAN+U single point with Bader charges (22 atoms, 7×7×7 k-mesh, spin-polarised): 34 s on 16 vCPUs (Intel Xeon)."]}}